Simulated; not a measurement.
{"material": "amorphous SiO₂/largely crystalline HfO₂ with an oxide layer of Ge", "family": "dipole layers between amorphous silica and largely crystalline hafnia", "design": {"dopant": "Ge", "codopant": null, "share": 50}, "added_cations_1e14_per_cm2": {"Ge": 7.26}, "method": "Learned potentials made this structure. NEP89 quenched the two films, and PET-MAD relaxed them, and then, with every mass set to 25 u, melted the middle of the stack at 5000 K, held it at 3200 K for 4.5 ps, cooled it to 1400 K in 9 ps and then to 100 K, and relaxed it. r²SCAN at 500 eV (PAW, Γ point, dipole correction) then relaxed it for up to 12 steps, towards 0.12 eV/Å. Atoms tagged 0 stayed where the potentials put them, and those tagged 2 moved as one body. The undoped stacks' and crystalline oxides' values were calculated beforehand in the DFT code, with the same PAW files. A threshold shift is the vacuum step of a blank, which is the same stack with a layer of HfO₂, less this stack's.", "check_against_measurements": "This method missed its check: for six elements, differences between mean shifts were 0.32 V off, where 0.25 was allowed and predicting no change gives 0.44. That supports a large change's direction, and not its size. The other quantities are unchecked. No measured shift was compared for Ge.", "limits": "There is no silicon channel, gate metal or fixed charge, and the layer was put at the interface by hand. The potentials have no explicit long-range electrostatics. PET-MAD's energies favour large dipoles more than r²SCAN's do, so it probably exaggerates differences between layers. The slab's free faces can set its gap. The melt's height is fixed by an assumed volume for each oxide, which the added thickness mostly repeats.", "note": "This is one small glass. Its step scatters from glass to glass by 0.6 to 1.2 V, depending on the layer, so only the mean of many is a prediction. A state's shares are as the DFT code divides it among the atoms, and another division would give other shares.", "zero_of_the_shifts": "The blank only adds HfO₂ to HfO₂, which should shift nothing, yet its vacuum step lies 0.26 ± 0.05 V from that of the stack with no layer, for an unknown cause. So the zero of these shifts is unsure by about that much, and those from the blank were mostly more negative than the measured ones.", "threshold_shift_of_all_cells_V": {"mean": 0.011, "standard_error": 0.078, "cells": 122, "mean_from_the_stack_with_no_layer": 0.277}, "r2SCAN": {"vacuum_step_hafnia_less_silica_eV": -1.805, "slab_gap_eV": 4.464, "highest_filled_state_shares": {"Si": 0.0, "O": 0.95, "Hf": 0.04, "Ge": 0.0}, "lowest_empty_state_shares": {"Si": 0.0, "O": 0.56, "Hf": 0.24, "Ge": 0.19}, "threshold_shift_V": 0.433, "largest_force_left_eV_per_angstrom": 0.112, "dopants": {"Ge": {"effective_coordination_number": 4.08, "oxygen_bond_angstrom": 1.759, "share_of_its_oxygens_on_Si": 0.16, "share_of_its_oxygens_on_Hf": 0.56}}, "Si_O_Si_bridges": 45, "oxygens_on_one_Si": 6, "O_O_bonds": 0}, "structure_from_the_learned_potentials": {"cell_angstrom": [10.5, 10.5, 29.0], "elements": "Si Si Si O Si O Si O O O O Si Si Si Si O O Si O Si Si O O Si O Si O O Si O O Si O Si O Si Si O Si Si Si O O O O O O O O Si O O O O Si O O O O O O O O O O O O O O O O O O Hf Hf O O O O O O O O O Hf O O O O O O O O Hf O O O Hf O Hf O O Hf O Hf Hf Hf O O O Hf O O Hf Hf O O Hf O O Hf Hf O O O Hf Hf O O Hf Hf O Hf O O O O Hf Hf O O Hf O O O O Ge O O O Ge O Ge Ge O O Ge Ge O O O O O O Ge O Ge O", "tags": "101111000111011101011101101001101000010001110000010101001001000001010111211112112111222122212111221211221122222222112222112121111211212112121221111111111111111111111111", "positions_angstrom": [[2.984, 7.082, 11.074], [4.583, 10.281, 6.093], [5.626, 6.112, 11.008], [9.034, 10.169, 12.057], [9.96, 8.854, 12.044], [8.316, 3.846, 10.046], [7.96, 3.932, 8.478], [3.571, 0.845, 5.335], [2.392, 4.998, 7.597], [2.002, 3.903, 12.947], [5.909, 6.918, 9.636], [8.454, 6.349, 11.787], [2.43, 1.911, 5.852], [3.124, 10.244, 11.201], [4.426, 3.348, 10.281], [3.104, 0.556, 9.801], [4.439, 0.126, 7.696], [1.782, 4.441, 11.422], [9.932, 1.533, 7.351], [9.353, 3.724, 11.279], [8.522, 0.942, 11.241], [4.365, 6.705, 11.833], [4.771, 2.489, 8.873], [1.398, 0.078, 13.5], [5.434, 4.569, 10.543], [3.667, 1.329, 8.497], [3.23, 6.597, 9.556], [2.744, 3.464, 5.423], [8.448, 7.494, 6.65], [9.1, 7.591, 12.564], [2.018, 0.522, 12.076], [3.612, 7.319, 6.38], [1.802, 6.08, 11.572], [7.721, 10.218, 5.911], [0.664, 5.128, 5.731], [2.115, 6.365, 8.428], [6.062, 6.389, 8.118], [9.075, 2.288, 11.957], [2.249, 4.91, 5.972], [8.604, 1.15, 8.205], [9.87, 1.815, 5.747], [2.898, 3.908, 10.371], [10.368, 8.542, 10.471], [8.774, 6.539, 10.192], [9.361, 3.34, 5.41], [0.924, 1.578, 5.282], [7.606, 2.42, 8.02], [9.434, 7.773, 7.927], [8.337, 8.736, 5.609], [9.926, 7.368, 9.409], [4.711, 6.505, 7.258], [4.508, 2.379, 11.553], [7.852, 10.403, 7.524], [6.914, 0.93, 11.151], [9.651, 4.77, 6.153], [9.295, 4.494, 7.726], [0.671, 6.391, 9.104], [6.132, 10.405, 5.566], [3.072, 6.178, 5.324], [9.064, 4.941, 12.308], [4.128, 8.732, 5.794], [7.008, 7.414, 7.343], [8.808, 6.131, 5.819], [6.715, 4.896, 8.108], [2.352, 7.602, 7.389], [0.634, 9.138, 13.148], [8.712, 0.802, 5.168], [2.707, 8.669, 11.098], [2.51, 1.845, 7.479], [9.053, 0.864, 9.716], [6.868, 6.285, 12.007], [0.391, 3.88, 10.825], [8.626, 1.616, 23.759], [3.724, 6.887, 19.641], [8.211, 10.341, 19.694], [7.167, 8.336, 16.701], [4.653, 1.596, 20.116], [8.595, 3.367, 21.804], [7.317, 4.675, 19.042], [9.612, 10.226, 18.292], [0.941, 8.602, 23.832], [4.395, 8.709, 20.16], [9.599, 5.113, 20.162], [1.857, 3.994, 18.604], [4.75, 5.104, 22.289], [8.629, 8.608, 23.768], [8.593, 10.355, 21.812], [2.087, 1.634, 19.842], [5.87, 3.357, 21.992], [3.38, 1.608, 23.771], [8.598, 6.866, 21.803], [5.902, 6.727, 18.642], [0.625, 6.86, 22.003], [10.195, 2.104, 15.629], [3.514, 5.993, 17.683], [1.759, 9.853, 18.667], [3.381, 8.599, 23.759], [7.339, 6.857, 23.385], [1.231, 1.136, 16.69], [10.006, 5.112, 22.29], [7.395, 1.798, 19.171], [2.783, 7.908, 15.568], [7.334, 3.362, 23.385], [3.346, 6.838, 21.811], [8.088, 6.477, 19.747], [0.531, 1.184, 18.605], [10.006, 8.607, 22.302], [3.34, 10.361, 21.814], [3.341, 3.348, 21.805], [3.379, 5.095, 23.765], [10.006, 1.61, 22.297], [0.939, 1.61, 23.827], [0.936, 5.11, 23.823], [7.337, 10.359, 23.393], [3.404, 0.005, 19.698], [7.795, 5.461, 16.458], [0.618, 3.36, 22.006], [2.09, 10.355, 23.402], [6.19, 8.605, 23.816], [0.619, 10.357, 22.019], [8.775, 3.296, 19.492], [6.093, 4.871, 17.284], [6.185, 5.108, 23.814], [3.809, 0.639, 17.789], [8.626, 5.116, 23.756], [0.358, 8.258, 18.579], [3.418, 3.276, 19.684], [1.848, 7.248, 19.374], [4.287, 5.063, 20.232], [2.089, 6.852, 23.396], [5.691, 1.564, 17.934], [9.754, 1.557, 20.212], [4.749, 1.609, 22.295], [9.871, 8.646, 20.25], [6.187, 1.615, 23.818], [6.483, 3.019, 16.442], [7.379, 8.419, 19.687], [4.757, 8.603, 22.292], [2.577, 10.014, 16.5], [5.865, 10.358, 22.008], [4.744, 3.417, 18.178], [2.09, 3.356, 23.393], [5.871, 6.854, 21.994], [5.294, 6.056, 15.796], [2.58, 10.371, 14.591], [6.285, 10.204, 18.686], [0.802, 7.391, 15.522], [1.205, 6.374, 14.151], [0.405, 1.185, 14.058], [6.005, 1.857, 13.688], [1.365, 4.652, 14.379], [4.453, 8.537, 17.398], [6.742, 1.691, 15.239], [2.026, 5.061, 17.28], [8.431, 1.467, 15.184], [0.839, 6.316, 17.01], [8.376, 7.078, 16.488], [4.102, 7.125, 16.351], [9.842, 2.702, 17.827], [4.569, 10.224, 11.979], [9.523, 7.461, 15.274], [10.416, 3.914, 14.963], [2.484, 4.366, 15.741], [5.889, 0.554, 16.2], [6.198, 8.493, 18.189], [0.801, 8.883, 16.533], [5.543, 1.159, 12.178], [9.144, 7.106, 18.139]]}, "structure_after_r2SCAN": {"cell_angstrom": [10.5, 10.5, 29.0], "elements": "Si Si Si O Si O Si O O O O Si Si Si Si O O Si O Si Si O O Si O Si O O Si O O Si O Si O Si Si O Si Si Si O O O O O O O O Si O O O O Si O O O O O O O O O O O O O O O O O O Hf Hf O O O O O O O O O Hf O O O O O O O O Hf O O O Hf O Hf O O Hf O Hf Hf Hf O O O Hf O O Hf Hf O O Hf O O Hf Hf O O O Hf Hf O O Hf Hf O Hf O O O O Hf Hf O O Hf O O O O Ge O O O Ge O Ge Ge O O Ge Ge O O O O O O Ge O Ge O", "tags": "101111000111011101011101101001101000010001110000010101001001000001010111211112112111222122212111221211221122222222112222112121111211212112121221111111111111111111111111", "positions_angstrom": [[2.997, 7.01, 11.093], [4.583, 10.281, 6.093], [5.645, 6.09, 11.004], [9.12, 10.16, 12.07], [9.964, 8.796, 12.013], [8.296, 3.825, 10.051], [7.96, 3.932, 8.478], [3.571, 0.845, 5.335], [2.392, 4.998, 7.597], [1.782, 3.611, 12.9], [5.917, 6.914, 9.639], [8.468, 6.3, 11.791], [2.43, 1.911, 5.852], [3.174, 10.158, 11.176], [4.464, 3.299, 10.319], [3.082, 0.568, 9.823], [4.439, 0.126, 7.696], [1.763, 4.349, 11.438], [9.932, 1.533, 7.351], [9.388, 3.716, 11.232], [8.613, 0.932, 11.251], [4.398, 6.697, 11.834], [4.771, 2.489, 8.873], [1.469, -0.207, 13.577], [5.431, 4.557, 10.533], [3.667, 1.329, 8.497], [3.22, 6.51, 9.576], [2.744, 3.464, 5.423], [8.448, 7.494, 6.65], [9.078, 7.565, 12.562], [2.221, 0.376, 12.267], [3.612, 7.319, 6.38], [1.878, 5.974, 11.674], [7.721, 10.218, 5.911], [0.664, 5.128, 5.731], [2.115, 6.365, 8.428], [6.062, 6.389, 8.118], [9.208, 2.275, 11.933], [2.249, 4.91, 5.972], [8.604, 1.15, 8.205], [9.87, 1.815, 5.747], [2.924, 3.797, 10.458], [10.346, 8.519, 10.442], [8.782, 6.496, 10.193], [9.361, 3.34, 5.41], [0.924, 1.578, 5.282], [7.606, 2.42, 8.02], [9.434, 7.773, 7.927], [8.337, 8.736, 5.609], [9.916, 7.338, 9.398], [4.711, 6.505, 7.258], [4.653, 2.352, 11.6], [7.852, 10.403, 7.524], [7.012, 0.951, 11.232], [9.651, 4.77, 6.153], [9.295, 4.494, 7.726], [0.68, 6.388, 9.116], [6.132, 10.405, 5.566], [3.072, 6.178, 5.324], [9.108, 4.902, 12.302], [4.128, 8.732, 5.794], [7.008, 7.414, 7.343], [8.808, 6.131, 5.819], [6.715, 4.896, 8.108], [2.352, 7.602, 7.389], [0.683, 8.946, 13.062], [8.712, 0.802, 5.168], [2.704, 8.6, 11.043], [2.51, 1.845, 7.479], [9.073, 0.847, 9.706], [6.886, 6.216, 12.01], [0.391, 3.928, 10.696], [8.208, 0.79, 23.893], [3.348, 6.083, 19.765], [7.83, 9.56, 19.828], [6.778, 7.549, 16.863], [4.259, 0.787, 20.25], [8.177, 2.54, 21.939], [6.958, 3.866, 19.18], [9.238, 9.403, 18.442], [0.523, 7.776, 23.966], [4.02, 7.897, 20.308], [9.219, 4.301, 20.303], [1.537, 3.192, 18.619], [4.332, 4.278, 22.423], [8.211, 7.782, 23.902], [8.175, 9.529, 21.947], [1.712, 0.829, 19.932], [5.452, 2.531, 22.126], [2.962, 0.782, 23.905], [8.18, 6.04, 21.937], [5.586, 5.903, 18.816], [0.207, 6.034, 22.137], [9.971, 1.501, 15.734], [3.165, 5.232, 17.792], [1.388, 9.06, 18.78], [2.963, 7.773, 23.893], [6.921, 6.031, 23.519], [0.856, 0.354, 16.809], [9.588, 4.286, 22.424], [7.033, 1.0, 19.296], [2.503, 7.241, 15.725], [6.916, 2.536, 23.519], [2.928, 6.012, 21.945], [7.721, 5.688, 19.874], [0.146, 0.372, 18.713], [9.588, 7.781, 22.436], [2.922, 9.535, 21.948], [2.923, 2.522, 21.939], [2.961, 4.269, 23.899], [9.588, 0.784, 22.431], [0.521, 0.784, 23.961], [0.518, 4.284, 23.957], [6.919, 9.533, 23.527], [3.036, -0.808, 19.81], [7.425, 4.661, 16.593], [0.2, 2.534, 22.14], [1.672, 9.529, 23.536], [5.772, 7.779, 23.951], [0.201, 9.531, 22.153], [8.412, 2.502, 19.612], [5.727, 4.087, 17.44], [5.767, 4.282, 23.948], [3.482, -0.179, 17.894], [8.208, 4.29, 23.89], [-0.01, 7.468, 18.698], [3.042, 2.464, 19.783], [1.484, 6.464, 19.5], [3.877, 4.245, 20.353], [1.671, 6.025, 23.53], [5.363, 0.76, 18.021], [9.369, 0.741, 20.337], [4.331, 0.783, 22.429], [9.502, 7.776, 20.376], [5.769, 0.788, 23.952], [6.24, 2.252, 16.64], [7.012, 7.633, 19.843], [4.339, 7.777, 22.426], [2.24, 9.267, 16.59], [5.447, 9.532, 22.142], [4.388, 2.596, 18.286], [1.672, 2.53, 23.528], [5.453, 6.028, 22.128], [4.964, 5.297, 15.944], [2.487, 9.858, 14.764], [5.925, 9.419, 18.816], [0.345, 6.669, 15.654], [0.86, 5.812, 14.239], [0.451, 0.874, 14.162], [5.82, 1.44, 13.852], [1.06, 4.079, 14.401], [4.116, 7.721, 17.636], [6.547, 1.016, 15.364], [1.695, 4.312, 17.332], [8.246, 0.781, 15.241], [0.495, 5.578, 17.118], [7.963, 6.287, 16.615], [3.787, 6.392, 16.48], [9.504, 1.937, 17.953], [4.688, 10.096, 11.788], [9.085, 6.674, 15.377], [10.144, 3.348, 15.086], [2.193, 3.744, 15.749], [5.677, -0.177, 16.255], [5.837, 7.691, 18.365], [0.416, 8.153, 16.614], [5.585, 1.034, 12.186], [8.77, 6.311, 18.252]]}, "run_times": ["melt and quench of 2 cells with the learned potential PET-MAD, 64 runs (168 atoms): 2,081 to 5,471 s each on 4 vCPUs (AMD EPYC, Intel Xeon).", "r²SCAN relaxation, 127 runs (168 atoms): 105 to 749 s each on 16 vCPUs (AMD EPYC, Intel Xeon).", "HSE06 single point, 4 runs (168 atoms): 431 to 1,491 s each on 16 vCPUs (AMD EPYC, Intel Xeon)."]}